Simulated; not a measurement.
{"formula": "ZrTa8Nb2", "space_group": "C2/m", "property": "relaxed structure and formation energy", "method": {"name": "r²SCAN", "program": "dft", "known_error": "On alloys and other crystals with few anions or none in our tests, it missed measured formation enthalpies by 0.05 eV per atom and volumes by 1.5% on average. Its competing phases and elements may have used any of our builds. Put on one zero, their energies agreed within 0.13 meV per atom in nine of ten, but about one magnetic run in fifty ended in another state."}, "notes": ["A learned potential took the relaxation's first steps, and DFT finished it. No distortion of lower symmetry was looked for, except any that an order of spins or orbitals brings, so the crystal may be unstable against one.", "The values with spin–orbit coupling rest on a further run, with no atom moved. All the others leave it out.", "The hull is built from a list of measured and predicted phases of these elements, in the same method. Most of those were relaxed by a learned potential and then loosely by DFT, which in a few left the potential's cell as it was.", "In our tests the cohesive energies of 22 transition metals missed by 0.4 eV per atom on average, and a compound carries its elements' errors in proportion.", "The states at the Fermi level are averaged over about 0.1 eV.", "A label such as Ta1 counts that element's sites, in the structure's order.", "The formation energy is relative to ω-Zr (lower in r²SCAN than its usual form), bcc Ta and bcc Nb.", "Our list of phases has no other structure of this formula, so none was compared."], "structure": {"cell": {"a": 17.022, "b": 3.314, "c": 7.459, "beta": 105.26}, "sites": [["Zr", "2a", 0, 0, 0], ["Ta", "4i", 0.0917, 0, 0.4538], ["Ta", "4i", 0.1827, 0, 0.9058], ["Ta", "4i", 0.3569, 0, 0.8149], ["Ta", "4i", 0.4536, 0, 0.2851], ["Nb", "4i", 0.2732, 0, 0.3649]], "relaxed_in": "r²SCAN", "before_relaxation": {"source": "a calculated one from the Alexandria database", "space_group": "C2/m", "cell": {"a": 16.974, "b": 3.331, "c": 7.518, "beta": 105.02}, "sites": [["Zr", "2a", 0, 0, 0], ["Ta", "4i", 0.0917, 0, 0.4544], ["Ta", "4i", 0.1825, 0, 0.9069], ["Ta", "4i", 0.357, 0, 0.8141], ["Ta", "4i", 0.4544, 0, 0.2847], ["Nb", "4i", 0.2731, 0, 0.3642]]}}, "values": {"formation_energy_eV_per_atom": 0.05, "energy_above_hull_meV_per_atom": 58, "cohesive_energy_eV_per_atom": 7.42, "band_gap_eV": 0.0, "states_at_fermi_level_per_eV_per_atom": 1.4, "unenhanced_sommerfeld_coefficient_mJ_per_K2_per_mol_of_atoms": 3.29, "density_g_per_cm3": 14.11, "volume_Å3_per_atom": 18.45, "magnetic_order": "none", "formation_energy_with_spin_orbit_eV_per_atom": 0.049, "band_gap_with_spin_orbit_eV": 0.0, "states_at_fermi_level_with_spin_orbit_per_eV_per_atom": 1.41, "dimensions_of_bonding": 3, "is_polar": false, "nearest_neighbours_Å": {"Ta–Nb": 2.81, "Ta–Ta": 2.82, "Zr–Ta": 2.96}, "neighbours": {"Zr": "12 Ta (8 at 2.96 to 2.97 and 4 at 3.33 to 3.36 Å) and 2 Zr at 3.31 Å", "Ta1": "10 Ta (6 at 2.82 to 2.91 and 4 at 3.31 to 3.37 Å), 3 Nb (2 at 2.87 and 1 at 3.32 Å) and 1 Zr at 3.33 Å", "Ta2": "3 Nb (2 at 2.86 and 1 at 3.37 Å), 10 Ta at 2.88 to 3.32 Å and 1 Zr at 3.36 Å", "Ta3": "3 Nb (2 at 2.81 and 1 at 3.28 Å), 9 Ta at 2.88 to 3.50 Å and 2 Zr at 2.97 Å", "Ta4": "11 Ta at 2.82 to 3.50 Å, 2 Zr at 2.96 Å and 1 Nb at 3.28 Å", "Nb": "10 Ta (6 at 2.81 to 2.87 and 4 at 3.28 to 3.37 Å) and 4 Nb (2 at 2.87 and 2 at 3.31 Å)"}, "lowest_mixture_of_other_formulas": [{"formula": "Ta", "space_group": "P-42_1m", "share_of_atoms": 0.606, "formation_energy_eV_per_atom": -0.01, "lies_below_the_elements_reference": true, "structure_is_from": "the Materials Project"}, {"formula": "Ta2Nb3", "space_group": "C2/m", "share_of_atoms": 0.303, "formation_energy_eV_per_atom": -0.005, "structure_is_by_analogy": true}, {"formula": "Zr", "share_of_atoms": 0.091}], "energy_above_that_mixture_meV_per_atom": 58}, "notes_on_the_results": {"notes": ["No lower state came from starting with parallel or opposed spins."]}, "run_times": {"relaxation_and_ground_state": ["The learned potential PET-MAD, first guess at the structure, which DFT may not use (11 atoms): 39 s on 4 vCPUs (AMD EPYC).", "r²SCAN single point, 2 runs (11 atoms): 21 s (192 k-points, light settings) and 36 s (60 k-points, spin-polarised) on 4 vCPUs (Intel Xeon).", "r²SCAN single point, 12 runs (11 atoms): from 6 s to 23 s (both of those: 192 k-points, spin-polarised, light settings) on 16 vCPUs, summing to 2.6 min.", "r²SCAN relaxation, 2 runs (11 atoms, 5 steps): 8 s (225 k-points) and 16 s (450 k-points) on 16 vCPUs (AMD EPYC).", "r²SCAN single point with band energies (11 atoms, 240 k-points, bands at 386 k-points): 10 s on 16 vCPUs (AMD EPYC).", "r²SCAN single point with density of states (11 atoms, 96 k-points, 768-point k-mesh for the density of states): 20 s on 16 vCPUs (Intel Xeon).", "r²SCAN+SOC single point with density of states (11 atoms, 96 k-points, 768-point k-mesh for the density of states): 60 s on 16 vCPUs (Intel Xeon).", "Together these used 79 vCPU-minutes."]}}